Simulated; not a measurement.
{"formula": "(NH4)2Mg3(HPO4)4·8H2O", "space_group": "P-1", "property": "refractive index and optical absorption", "method": {"name": "r²SCAN+rVV10 by independent particles, moved to HSE06's gap, without excitons, local fields, phonons or spin–orbit coupling", "program": "dft", "known_error": "In our tests on 54 crystals with direct gaps over 1.2 eV, it missed the refractive index measured below the gap by 3% on average, while Abbe numbers were about a quarter too high, and absorption near the edge was often only half the measured."}, "notes": ["Local fields would lower the index and the absorption most for light polarised perpendicular to its layers. In our tests on four layered semiconductors, that index less the one within the layers was 0.2 to 0.6 too high, so a large birefringence may be half the real one, and a small one many times too small or of the wrong sign.", "The onsets share the error of HSE06's gap. In our tests on 19 crystals other than halides to which it gave over 6 eV, HSE06 missed the measured gap, mostly an edge of absorption, by 0.65 eV on average, and was usually too narrow.", "The remaining notes are on the crystal's structure and ground state.", "The gap in r²SCAN+rVV10 is typically 20 to 30% too narrow, by our tests."], "values": {"refractive_index_at_long_wavelengths": 1.52, "electronic_permittivity": 2.33, "refractive_index_at_589_nm": 1.53, "refractive_index_at_589_nm_by_polarisation": {"at 42° from a": 1.52, "at 32° from b": 1.53, "at 7° from c": 1.55}, "birefringence_at_long_wavelengths": 0.025, "birefringence_at_589_nm": 0.025, "abbe_number": 89, "onset_of_direct_absorption_at_1_per_μm_eV": 8.07, "onset_above_band_gap_eV": 0.94, "onset_of_direct_absorption_at_10_per_μm_eV": 8.91, "direct_absorption_at_589_nm_per_μm": 0, "efficiency_of_an_ideal_solar_cell_0.5_μm_thick_by_direct_absorption_percent": 0.0}, "measured": ["Measured: refractive index 1.504 (hannayite, at 589 nm, least principal value).", "Measured: refractive index 1.522 (hannayite, at 589 nm, middle principal value)."], "structure": {"cell": {"a": 6.658, "b": 7.552, "c": 10.673, "alpha": 105.26, "beta": 96.99, "gamma": 98.3}, "sites": [["N", "2i", 0.3149, 0.5292, 0.2099], ["H", "2i", 0.0154, 0.7774, 0.7222], ["H", "2i", 0.1014, 0.8207, 0.4134], ["H", "2i", 0.1522, 0.3782, 0.7309], ["H", "2i", 0.1841, 0.2691, 0.9093], ["H", "2i", 0.1786, 0.4344, 0.18], ["H", "2i", 0.2665, 0.0511, 0.2342], ["H", "2i", 0.2883, 0.8795, 0.1166], ["H", "2i", 0.2995, 0.9645, 0.4167], ["H", "2i", 0.3025, 0.6335, 0.2918], ["H", "2i", 0.3036, 0.1189, 0.6572], ["H", "2i", 0.3248, 0.0658, 0.7875], ["H", "2i", 0.3425, 0.5863, 0.134], ["H", "2i", 0.3791, 0.2178, 0.9784], ["H", "2i", 0.4312, 0.459, 0.2316], ["Mg", "1a", 0, 0, 0], ["Mg", "2i", 0.3371, 0.7644, 0.5995], ["P", "2i", 0.2021, 0.303, 0.4682], ["P", "2i", 0.2457, 0.6588, 0.871], ["O", "2i", 0.0162, 0.7796, 0.6288], ["O", "2i", 0.0627, 0.7629, 0.8723], ["O", "2i", 0.1467, 0.4412, 0.827], ["O", "2i", 0.1599, 0.2553, 0.5945], ["O", "2i", 0.1971, 0.966, 0.1492], ["O", "2i", 0.2301, 0.1709, 0.9438], ["O", "2i", 0.2531, 0.84, 0.4271], ["O", "2i", 0.2586, 0.5069, 0.4806], ["O", "2i", 0.3548, 0.1892, 0.4038], ["O", "2i", 0.3713, 0.7011, 0.0078], ["O", "2i", 0.3808, 0.0482, 0.7056], ["O", "2i", 0.3762, 0.6926, 0.7695]], "relaxed_in": "r²SCAN+rVV10", "starting_structure": "a measured one from the Crystallography Open Database"}, "ground_state": {"method": "r²SCAN+rVV10", "program": "dft", "energy_above_hull_meV_per_atom": 0, "magnetic_order": "none"}, "notes_on_the_results": {"notes": ["Every transition is moved up by 1.31 eV, which makes the least direct gap 7.14 eV, as in HSE06. That is also its band gap, to within 0.02 eV.", "The transition across r²SCAN+rVV10's least direct gap, at Γ, is forbidden or nearly so: its Kane energy 2|p|²/m is under 0.01 eV. The first transition at that point whose mean Kane energy is 1 eV or more lies 1.28 eV higher.", "Direct absorption that is under 1 per μm, but can still matter in a thick piece, begins at the least direct gap of 7.14 eV.", "Some polarisation reaches 1 per μm at 7.79 eV, and at 8.33 eV all of them do, a spread of 0.54 eV. The first polarisation lies at 29° from a and the last at 42° from b, 85° apart.", "Up to 14 eV, the mean ε₂, smoothed, has a peak of 2.2 at 11.7 eV."]}, "run_times": {"this_property": ["HSE06 single point with band energies (61 atoms, 12 k-points, bands at 7 k-points): 54 s on 16 vCPUs (AMD EPYC).", "r²SCAN+rVV10 single point with independent-particle optics, 2 runs (61 atoms, 45 k-points): 34 s (1 k-point for the optics, 99 empty bands) and 13 min (140 empty bands) on 16 vCPUs (AMD EPYC).", "Together these used 3.8 vCPU-hours."]}}